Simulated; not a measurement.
{"formula": "Li5HgCd4", "space_group": "P4/mmm", "property": "Bader charges", "method": {"name": "r²SCAN, with Bader's analysis of the density", "program": "our DFT code", "known_error": "In our tests on over 100 crystals, our DFT code's and VASP's mean charges of an element differed by 0.01 e in the median, and by about 0.3 e at most, in perchlorates, where our DFT code's match a calculation with all the electrons."}, "notes": ["Sites are numbered by element in the order of the structure's list, and are given only where an element's atoms differ by 0.05 e or more.", "A Bader charge is not an oxidation state: in a salt it's usually smaller, and in an alloy it also counts how the atoms share the space.", "Our own script averages the atoms' charges, and gives any maximum of the density on a bond between two like atoms of a non-metal or metalloid to those atoms.", "Electrons between the atoms, as in an electride, count as an atom's unless the density has a maximum there.", "The values leave out spin–orbit coupling."], "structure": {"cell": {"a": 3.312, "c": 16.239}, "sites": [["Li", "1a", 0, 0, 0], ["Li", "2g", 0, 0, 0.2012], ["Li", "2g", 0, 0, 0.4041], ["Hg", "1d", 0.5, 0.5, 0.5], ["Cd", "2h", 0.5, 0.5, 0.1], ["Cd", "2h", 0.5, 0.5, 0.3011]], "relaxed_in": "r²SCAN", "starting_structure": "a calculated one from the Alexandria database"}, "values": {"mean_charges_e": {"Li": 0.85, "Hg": -1.0, "Cd": -0.81}, "charges_of_unlike_sites_e": {"Cd1": -0.84, "Cd2": -0.78}, "mean_basin_volumes_Å3": {"Li": 3.6, "Hg": 32.5, "Cd": 31.9}}, "ground_state": {"method": "r²SCAN", "program": "our DFT code", "energy_above_hull_meV_per_atom": 16, "magnetic_order": "none"}, "run_times": {"this_property": ["Our DFT code, r²SCAN single point with Bader charges (10 atoms, 484 k-points): 9 s on 4 vCPUs (AMD EPYC)."]}}